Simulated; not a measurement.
{"material": "amorphous SiO₂/largely crystalline HfO₂ with an oxide layer of 50% P and 50% V, at 10.9×10¹⁴ cations/cm²", "family": "thinner and thicker dipole layers between amorphous silica and largely crystalline hafnia", "design": {"dopant": "P", "codopant": "V", "share": 50, "cations": 12}, "added_cations_1e14_per_cm2": {"P": 5.44, "V": 5.44}, "method": "Learned potentials made this structure. NEP89 quenched the two films, and PET-MAD relaxed them, and then, with every mass set to 25 u, melted the middle of the stack at 5000 K, held it at 3200 K for 4.5 ps, cooled it to 1400 K in 9 ps and then to 100 K, and relaxed it. r²SCAN at 500 eV (PAW, Γ point, dipole correction) then relaxed it for up to 12 steps, towards 0.12 eV/Å. Atoms tagged 0 stayed where the potentials put them, and those tagged 2 moved as one body. The undoped stacks' and crystalline oxides' values were calculated beforehand in the DFT code, with the same PAW files. A threshold shift is the vacuum step of a blank, which is the same stack with a layer of HfO₂, less this stack's. In trials with P alone, at eight cations a cell, no chain of bonds joined the silica to the hafnia in 3 of 16 cells. The shift of such a cell is that of two separate faces with the oxide between them, and not of a bonded gate stack. The blank's layer has as many cations as this one. What HSE06 adds to the blank is taken from a blank with eight. No cell was tested for whether bonds still join the silica to the hafnia.", "check_against_measurements": "At this dose the method failed its check. With La, Al and Y, mean shifts from the blank were 0.37 V off, where predicting no shift gives 0.29, though the three came out in the measured order. From the stack with no layer, which wasn't the check's zero, they were 0.20 V off. The measured values were interpolated or scaled from other doses, and the other elements and quantities are unchecked at this one. No measured shift was compared for P. No measured shift was compared for V.", "limits": "There is no silicon channel, gate metal or fixed charge, and the layer was put at the interface by hand. The potentials have no explicit long-range electrostatics. PET-MAD's energies favour large dipoles more than r²SCAN's do, so it probably exaggerates differences between layers. The slab's free faces can set its gap. The melt's height is fixed by an assumed volume for each oxide, which the added thickness mostly repeats.", "note": "This is one small glass. Its step scatters from glass to glass by 0.6 to 1.2 V, depending on the layer, so only the mean of many is a prediction. A state's shares are as the DFT code divides it among the atoms, and another division would give other shares.", "zero_of_the_shifts": "The blank only adds HfO₂ to HfO₂, which should shift nothing, yet its vacuum step lies 0.41 ± 0.05 V from that of the stack with no layer, for an unknown cause. So the zero of these shifts is unsure by about that much, and those from the blank were mostly more negative than the measured ones.", "r2SCAN": {"vacuum_step_hafnia_less_silica_eV": 0.55, "slab_gap_eV": 1.433, "highest_filled_state_shares": {"O": 0.96, "Si": 0.0, "Hf": 0.04, "P": 0.0, "V": 0.0}, "lowest_empty_state_shares": {"O": 0.24, "Si": 0.02, "Hf": 0.0, "P": 0.02, "V": 0.73}, "threshold_shift_V": -2.206, "largest_force_left_eV_per_angstrom": 1.012, "dopants": {"P": {"effective_coordination_number": 3.95, "oxygen_bond_angstrom": 1.537, "share_of_its_oxygens_on_Si": 0.17, "share_of_its_oxygens_on_Hf": 0.58}, "V": {"effective_coordination_number": 3.46, "oxygen_bond_angstrom": 1.689, "share_of_its_oxygens_on_Si": 0.08, "share_of_its_oxygens_on_Hf": 0.38}}, "Si_O_Si_bridges": 45, "oxygens_on_one_Si": 6, "O_O_bonds": 0}, "structure_from_the_learned_potentials": {"cell_angstrom": [10.5, 10.5, 32.0], "elements": "O Si O O Si O O O O O O O Si Si O O Si Si O O Si O O O O O O Si Si O Si Si O Si Si Si O Si O O O Si Si O O O O O Si Si O O Si Si O O O O O O Si O O O O Si O O O O Si O O O O Hf O O Hf O O O O O O O Hf O O O O O O Hf O O O O Hf O O O Hf Hf O O Hf Hf O O O O O O O O Hf O Hf O Hf Hf O Hf O Hf O Hf O Hf Hf O Hf O O Hf O Hf Hf O O Hf O Hf P V O P V O O V V O V P O O O O O O O O O O P O V O O O O O O O O O P P O O O O O O", "tags": "111010100010011100000100100111111011000101011111000100100001010010110010122222112211112221212122112212111122211111121222122221212111212122211211111111111111111111111111111111111111111111", "positions_angstrom": [[3.608, 3.881, 10.337], [2.017, 7.945, 11.852], [7.811, 3.12, 16.081], [10.174, 3.996, 5.212], [4.189, 0.936, 10.216], [6.128, 1.006, 5.69], [5.712, 1.459, 10.226], [4.032, 7.667, 8.313], [0.287, 7.834, 7.528], [8.171, 8.088, 7.878], [5.433, 0.097, 12.62], [9.475, 1.37, 5.603], [5.433, 10.312, 6.584], [3.027, 3.168, 8.999], [9.828, 8.379, 9.836], [8.997, 10.05, 11.569], [9.619, 8.668, 8.278], [2.504, 10.096, 6.846], [2.319, 4.42, 5.59], [2.261, 8.677, 6.044], [0.765, 8.012, 5.984], [6.843, 6.933, 9.947], [1.303, 0.606, 6.473], [10.314, 9.224, 5.373], [8.38, 7.494, 11.941], [5.412, 8.695, 6.267], [7.575, 3.194, 5.514], [3.149, 3.166, 11.711], [4.784, 9.084, 12.892], [3.668, 1.681, 8.845], [6.844, 7.022, 11.56], [8.668, 1.046, 11.097], [10.1, 4.276, 9.898], [4.936, 7.294, 7.009], [5.185, 4.97, 13.265], [0.51, 3.101, 10.556], [6.409, 2.52, 7.816], [6.594, 1.3, 8.878], [6.242, 6.45, 7.456], [1.463, 2.774, 9.261], [8.523, 5.543, 8.436], [9.531, 8.541, 11.412], [10.264, 0.127, 6.257], [8.053, 1.145, 9.596], [8.235, 0.611, 20.553], [3.207, 8.854, 12.501], [6.209, 5.638, 12.188], [5.773, 8.114, 12.093], [9.132, 2.937, 5.92], [0.816, 5.0, 5.844], [6.099, 10.469, 8.067], [2.369, 7.872, 10.282], [6.217, 2.586, 6.191], [9.75, 4.507, 8.31], [2.136, 6.434, 12.521], [9.269, 3.171, 7.525], [0.504, 5.069, 7.442], [4.152, 6.164, 6.133], [0.719, 6.55, 5.28], [4.21, 9.8, 10.201], [3.755, 4.588, 6.363], [1.878, 4.971, 14.584], [2.544, 9.824, 8.438], [3.454, 4.271, 7.927], [0.488, 8.388, 12.129], [7.463, 6.754, 8.449], [4.133, 6.071, 13.918], [7.551, 1.484, 12.285], [3.888, 0.28, 6.443], [4.923, 3.544, 5.865], [3.328, 8.734, 9.306], [9.679, 10.195, 7.72], [5.172, 9.539, 21.219], [2.821, 2.477, 24.768], [0.096, 2.468, 24.963], [4.226, 7.718, 25.258], [2.854, 0.72, 26.719], [8.105, 0.72, 26.719], [6.808, 6.825, 17.807], [4.628, 0.665, 23.16], [0.089, 5.965, 24.967], [8.099, 4.219, 26.734], [5.732, 8.596, 17.662], [4.521, 2.322, 21.166], [2.064, 3.871, 22.415], [6.162, 1.648, 14.388], [9.472, 4.215, 25.258], [2.85, 4.217, 26.728], [0.415, 0.714, 26.778], [2.899, 6.161, 21.813], [2.813, 5.963, 24.771], [4.957, 7.85, 23.196], [8.063, 5.963, 24.773], [7.132, 4.926, 20.626], [8.072, 2.479, 24.772], [0.096, 9.463, 24.959], [4.36, 4.14, 19.088], [3.796, 7.676, 19.313], [1.563, 2.468, 26.35], [8.102, 7.716, 26.724], [7.377, 3.103, 21.618], [5.661, 7.723, 26.788], [0.58, 2.298, 19.232], [3.632, 4.274, 21.15], [10.129, 2.282, 21.209], [4.612, 4.036, 23.122], [4.226, 4.219, 25.258], [6.814, 2.471, 26.355], [5.342, 9.468, 24.966], [3.037, 4.559, 16.969], [2.16, 1.455, 19.986], [7.221, 5.108, 18.749], [0.405, 7.65, 23.186], [10.2, 4.27, 23.218], [7.153, 0.875, 22.858], [0.411, 7.716, 26.783], [1.05, 4.742, 16.635], [5.665, 0.719, 26.78], [9.477, 7.714, 25.255], [5.658, 4.219, 26.787], [1.141, 9.485, 22.784], [4.231, 0.721, 25.254], [2.85, 7.716, 26.725], [6.809, 5.968, 26.358], [5.347, 2.472, 24.965], [5.707, 2.417, 22.769], [5.339, 5.971, 24.972], [6.118, 9.563, 22.92], [2.82, 9.467, 24.77], [1.069, 5.781, 22.807], [4.286, 7.536, 21.326], [10.002, 0.284, 14.907], [1.562, 9.464, 26.35], [1.995, 0.872, 22.607], [8.072, 9.466, 24.771], [0.766, 2.46, 22.889], [0.408, 4.215, 26.784], [9.482, 0.716, 25.253], [6.812, 9.468, 26.352], [5.186, 3.317, 16.861], [9.77, 0.806, 23.158], [1.558, 5.963, 26.354], [5.303, 5.546, 21.091], [3.494, 0.468, 21.116], [0.579, 5.138, 19.664], [8.827, 9.764, 15.248], [0.811, 5.854, 18.314], [8.912, 6.806, 16.047], [6.354, 3.073, 15.544], [7.443, 10.025, 13.929], [0.927, 8.776, 18.721], [3.06, 9.043, 15.2], [4.197, 8.956, 18.295], [9.898, 4.171, 19.539], [10.264, 9.549, 19.455], [2.562, 6.16, 14.01], [7.421, 6.462, 15.796], [8.829, 7.23, 17.526], [9.999, 1.953, 11.104], [7.699, 8.617, 22.039], [8.872, 8.365, 19.807], [1.529, 3.419, 11.81], [6.612, 7.472, 19.993], [2.308, 10.307, 14.664], [0.215, 9.762, 21.092], [1.816, 4.188, 19.853], [7.904, 7.757, 20.802], [5.111, 5.798, 17.274], [8.54, 1.519, 21.789], [10.152, 0.626, 18.729], [0.691, 3.039, 17.348], [4.089, 10.384, 19.126], [6.131, 4.395, 14.425], [4.718, 8.932, 14.504], [2.228, 7.418, 14.82], [9.388, 7.974, 15.144], [9.877, 5.637, 15.828], [3.083, 9.143, 16.89], [4.402, 4.493, 17.628], [6.703, 0.682, 13.329], [4.163, 3.781, 12.807], [0.45, 6.067, 20.862], [3.369, 1.553, 11.487], [8.239, 10.084, 16.694], [8.337, 6.357, 21.325], [2.746, 9.0, 21.72]]}, "structure_after_r2SCAN": {"cell_angstrom": [10.5, 10.5, 32.0], "elements": "O Si O O Si O O O O O O O Si Si O O Si Si O O Si O O O O O O Si Si O Si Si O Si Si Si O Si O O O Si Si O O O O O Si Si O O Si Si O O O O O O Si O O O O Si O O O O Si O O O O Hf O O Hf O O O O O O O Hf O O O O O O Hf O O O O Hf O O O Hf Hf O O Hf Hf O O O O O O O O Hf O Hf O Hf Hf O Hf O Hf O Hf O Hf Hf O Hf O O Hf O Hf Hf O O Hf O Hf P V O P V O O V V O V P O O O O O O O O O O P O V O O O O O O O O O P P O O O O O O", "tags": "111010100010011100000100100111111011000101011111000100100001010010110010122222112211112221212122112212111122211111121222122221212111212122211211111111111111111111111111111111111111111111", "positions_angstrom": [[3.658, 3.915, 10.333], [2.118, 8.068, 11.978], [8.263, 3.42, 15.765], [10.174, 3.996, 5.212], [4.208, 0.978, 10.248], [6.128, 1.006, 5.69], [5.738, 1.472, 10.234], [4.032, 7.667, 8.313], [0.287, 7.834, 7.528], [8.171, 8.088, 7.878], [5.56, 0.195, 12.723], [9.475, 1.37, 5.603], [5.433, 10.312, 6.584], [3.054, 3.187, 9.02], [9.886, 8.365, 9.82], [9.024, 10.089, 11.456], [9.619, 8.668, 8.278], [2.504, 10.096, 6.846], [2.319, 4.42, 5.59], [2.261, 8.677, 6.044], [0.765, 8.012, 5.984], [6.88, 6.988, 9.939], [1.303, 0.606, 6.473], [10.314, 9.224, 5.373], [8.455, 7.558, 11.928], [5.412, 8.695, 6.267], [7.575, 3.194, 5.514], [3.209, 3.247, 11.736], [4.912, 9.168, 12.935], [3.687, 1.7, 8.866], [6.917, 7.107, 11.55], [8.713, 1.104, 11.065], [10.128, 4.311, 9.891], [4.936, 7.294, 7.009], [5.307, 5.056, 13.247], [0.553, 3.158, 10.572], [6.409, 2.52, 7.816], [6.594, 1.3, 8.878], [6.242, 6.45, 7.456], [1.494, 2.807, 9.279], [8.523, 5.543, 8.436], [9.606, 8.597, 11.39], [10.264, 0.127, 6.257], [8.07, 1.202, 9.569], [9.579, 0.808, 20.841], [3.309, 9.01, 12.59], [6.324, 5.709, 12.158], [5.847, 8.224, 12.031], [9.132, 2.937, 5.92], [0.816, 5.0, 5.844], [6.099, 10.469, 8.067], [2.493, 7.889, 10.405], [6.217, 2.586, 6.191], [9.75, 4.507, 8.31], [2.189, 6.624, 12.789], [9.269, 3.171, 7.525], [0.504, 5.069, 7.442], [4.152, 6.164, 6.133], [0.719, 6.55, 5.28], [4.224, 9.847, 10.196], [3.755, 4.588, 6.363], [2.31, 5.06, 14.806], [2.544, 9.824, 8.438], [3.454, 4.271, 7.927], [0.565, 8.502, 12.105], [7.463, 6.754, 8.449], [4.352, 6.242, 13.857], [7.639, 1.567, 12.265], [3.888, 0.28, 6.443], [4.923, 3.544, 5.865], [3.35, 8.75, 9.333], [9.679, 10.195, 7.72], [6.456, 9.81, 21.483], [4.203, 2.72, 25.058], [1.477, 2.712, 25.253], [5.607, 7.961, 25.548], [4.235, 0.963, 27.009], [9.487, 0.963, 27.009], [7.641, 7.081, 18.086], [5.967, 0.91, 23.441], [1.471, 6.208, 25.257], [9.481, 4.462, 27.024], [6.586, 8.893, 17.733], [5.852, 2.561, 21.427], [3.406, 4.107, 22.666], [6.422, 1.757, 14.465], [10.854, 4.458, 25.548], [4.231, 4.46, 27.018], [1.796, 0.957, 27.068], [4.216, 6.4, 22.053], [4.194, 6.206, 25.061], [6.314, 8.075, 23.448], [9.444, 6.206, 25.063], [8.59, 5.027, 20.751], [9.454, 2.722, 25.062], [1.478, 9.706, 25.249], [5.171, 4.424, 19.281], [5.082, 7.766, 19.581], [2.945, 2.711, 26.64], [9.484, 7.959, 27.014], [8.694, 3.258, 21.878], [7.042, 7.966, 27.078], [1.794, 2.445, 19.6], [4.988, 4.534, 21.435], [11.445, 2.503, 21.491], [5.968, 4.283, 23.386], [5.607, 4.462, 25.548], [8.196, 2.714, 26.645], [6.724, 9.711, 25.256], [3.784, 4.952, 17.195], [3.464, 1.75, 20.241], [8.235, 5.39, 18.903], [1.753, 7.894, 23.516], [11.55, 4.505, 23.505], [8.493, 1.098, 23.177], [1.792, 7.96, 27.073], [1.763, 5.042, 17.007], [7.047, 0.962, 27.07], [10.859, 7.957, 25.545], [7.04, 4.462, 27.077], [2.52, 9.725, 23.131], [5.613, 0.964, 25.544], [4.232, 7.959, 27.015], [8.191, 6.211, 26.648], [6.728, 2.715, 25.255], [7.037, 2.66, 23.049], [6.72, 6.214, 25.262], [7.427, 9.805, 23.179], [4.201, 9.71, 25.06], [2.412, 6.014, 23.115], [5.602, 7.783, 21.59], [10.363, 0.38, 14.112], [2.944, 9.707, 26.64], [3.335, 1.116, 22.87], [9.453, 9.71, 25.061], [2.093, 2.712, 23.169], [1.79, 4.458, 27.074], [10.864, 0.958, 25.543], [8.194, 9.711, 26.642], [5.837, 3.56, 17.019], [11.117, 1.067, 23.453], [2.94, 6.206, 26.644], [6.68, 5.695, 21.243], [4.8, 0.728, 21.392], [1.467, 5.386, 20.086], [9.315, 10.041, 14.954], [1.541, 6.098, 18.709], [9.619, 7.186, 16.218], [6.742, 3.25, 15.536], [7.676, 10.14, 13.927], [2.488, 8.878, 19.278], [3.527, 9.094, 15.516], [5.118, 9.083, 18.536], [10.657, 4.568, 20.137], [11.701, 9.652, 19.83], [2.819, 6.312, 14.197], [8.199, 6.606, 16.071], [9.53, 7.853, 17.606], [10.049, 1.999, 11.08], [8.97, 8.93, 22.184], [10.292, 8.499, 20.056], [1.585, 3.514, 11.806], [7.863, 7.949, 20.088], [2.706, 10.376, 15.119], [1.515, 9.996, 21.464], [2.64, 4.375, 20.139], [9.14, 8.053, 20.951], [5.946, 6.044, 17.477], [9.84, 1.706, 22.099], [11.576, 0.665, 18.996], [1.462, 3.355, 17.76], [5.138, 10.498, 19.394], [6.243, 4.488, 14.416], [5.015, 8.92, 14.525], [2.612, 7.521, 15.107], [9.895, 8.262, 15.125], [10.696, 6.103, 16.162], [3.934, 9.164, 17.132], [5.166, 4.798, 17.828], [6.863, 0.777, 13.376], [4.249, 3.901, 12.786], [1.607, 6.34, 21.264], [3.427, 1.625, 11.525], [9.006, 10.835, 16.308], [9.428, 6.643, 21.512], [4.075, 9.22, 22.022]]}, "run_times": ["melt and quench of 2 cells with the learned potential PET-MAD, 64 runs (186 atoms): 2,482 to 6,458 s each on 4 vCPUs (AMD EPYC, Intel Xeon).", "r²SCAN relaxation, 127 runs (186 atoms): 178 to 1,046 s each on 16 vCPUs (AMD EPYC, Intel Xeon).", "HSE06 single point, 4 runs (186 atoms): 775 to 1,343 s each on 16 vCPUs (AMD EPYC, Intel Xeon)."]}